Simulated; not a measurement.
{"formula": "Zn2Br3Cl", "space_group": "Pmm2", "property": "Bader charges", "method": {"name": "r²SCAN+rVV10, with Bader's analysis of the density", "program": "our DFT code", "known_error": "In our tests on over 100 crystals, our DFT code's and VASP's mean charges of an element differed by 0.01 e in the median, and by about 0.3 e at most, in perchlorates, where our DFT code's match a calculation with all the electrons."}, "notes": ["Sites are numbered by element in the order of the structure's list, and are given only where an element's atoms differ by 0.05 e or more.", "A Bader charge is not an oxidation state: in a salt it's usually smaller, and in an alloy it also counts how the atoms share the space.", "Our own script averages the atoms' charges, and gives any maximum of the density on a bond between two like atoms of a non-metal or metalloid to those atoms.", "The remaining notes are on the crystal's structure and ground state.", "The gap of a halide in r²SCAN+rVV10 is typically 25 to 35% too narrow, by our tests."], "values": {"mean_charges_e": {"Zn": 1.06, "Br": -0.51, "Cl": -0.6}, "charges_of_unlike_sites_e": {"Zn1": 1.1, "Zn2": 1.02}, "mean_basin_volumes_Å3": {"Zn": 13.3, "Br": 34.8, "Cl": 30.2}}, "structure": {"cell": {"a": 3.776, "b": 3.823, "c": 11.18}, "sites": [["Zn", "1a", 0, 0, 0], ["Zn", "1d", 0.5, 0.5, 0.4858], ["Br", "1b", 0, 0.5, 0.3521], ["Br", "1b", 0, 0.5, 0.8685], ["Br", "1c", 0.5, 0, 0.6181], ["Cl", "1c", 0.5, 0, 0.1164]], "relaxed_in": "r²SCAN+rVV10", "starting_structure": "a calculated one from the Open Quantum Materials Database"}, "ground_state": {"method": "r²SCAN+rVV10", "program": "our DFT code", "energy_above_hull_meV_per_atom": 3, "magnetic_order": "none"}, "run_times": {"this_property": ["Our DFT code, r²SCAN+rVV10 single point with Bader charges (6 atoms, 270 k-points): 26 s on 4 vCPUs (Intel Xeon)."]}}